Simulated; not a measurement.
{"property": "adsorption energy", "adsorbate": "F", "adsorbate_name": "fluorine atom", "adsorbate_formula": "F", "surface": "bare NiAl(110)", "series": ["Adsorption of single atoms on bare NiAl(110), changing the element", "Adsorption of the radicals CH3, NH2, OH and F on bare NiAl(110), changing the element", "Adsorption of F on bare silicides and aluminides, changing the compound"], "definition": "The energy of the slab with one adsorbate, less those of the relaxed clean slab and the free adsorbate, so that a negative one means binding. It has no zero-point, thermal or spin–orbit term.", "method": "Plane-wave PAW DFT, with a dipole correction and Gaussian smearing of 0.2 eV, extrapolated to none. r²SCAN+rVV10 relaxed the slabs at a cutoff of 570 eV with a shifted 2×2 mesh, and their energies are single points with a Γ-centred 3×3 mesh. rev-vdW-DF2, vdW-DF2 and RPBE each relaxed the lowest structure and its references again, with no search of its own (so a looser form may be lower in it) and with the slab scaled to its own lattice, at 510 eV (570 for vdW-DF2). The free adsorbate is in a box, at Γ with 0.01 eV of smearing. The DFT code's cutoffs are the middle of a smooth edge, and its single points have its search for lower electronic states. The slab's runs have no spin, and that with the adsorbate was tested for a magnetic state.", "slab": "The slab was cut from the bulk crystal, with 4 atomic layers. The lowest 2 are held at the bulk's places. Its cell has 32 Ni and 32 Al, and one adsorbate on one side, which is 1.08 per nm².", "search": "The learned potential PET-MAD with D3 and another learned potential proposed poses from 128 starts and 8 further moves. DFT took a few steps in 10 trials, and went on to relax 4. The search didn't look for reactions with the surface or for sites beneath it, which may lie lower. Starts were put in contact, so a barrier may lie between the gas and a structure here.", "known_errors": "Against 21 measured energies of atoms, CH₃, CO and NO on late transition metals, most at a higher coverage than ours, r²SCAN+rVV10 failed our check. It missed them by 0.55 eV on average (23% of their mean), always binding too strongly, and changes between like cases by 0.14 eV (38%). The other methods' errors in the energies were 20% in rev-vdW-DF2, 8% in vdW-DF2 and 8% in RPBE. For CO and NO alone r²SCAN+rVV10's error was 51%, and it put CO on another site on 4 of 5 metals where it is measured on top. None of those adsorbates had F. Against the RPA on its own structures, on Cu, Ru, Mo and TiN, r²SCAN+rVV10 bound molecules more strongly by 0.42 eV on average (44%, in 38 cases), and atoms and radicals by 0.45 eV (12%, in 17). rev-vdW-DF2 did so by 21% and 13%. In 70 random cases, two searches that were at least as thorough as this one differed by over 0.05 eV in five (by up to 1.2 eV, or about 50%), and in a sixth only one of them found a minimum with the molecule whole. So a lower structure is missed in a few per cent or more. In 25 cases, 1.3 to 2 times the area moved the energy by 0.02 eV on average (1%), and 0.19 at most. On ten metallic faces two more held layers moved CO's and O's energies by 0.06 eV on average (2%), and by 0.13 at most.", "adsorption_energy_eV": {"r²SCAN+rVV10": -4.66, "rev-vdW-DF2": -4.88, "vdW-DF2": -4.86, "RPBE": -4.48}, "the_same_from_half_of_F2_eV": {"r²SCAN+rVV10": -3.79, "rev-vdW-DF2": -3.7, "vdW-DF2": -3.94, "RPBE": -3.49}, "in_r²SCAN+rVV10": {"geometry": {"about": "A bond here is a distance within 0.4 Å of the sum of two covalent radii, or 0.3 Å with H.", "binding": "It is bonded to 1 Al of the surface.", "bonds_to_the_surface": {"adsorbate F to surface Al": {"ang": [1.68], "bond_index_ICOBI": [0.56]}}, "height_of_its_lowest_F_over_the_outermost_Al_and_Ni_ang": 2.02, "largest_move_in_the_slab_but_for_H_ang": {"Al": 0.25}, "shortest_distance_to_its_periodic_images_ang": 9.9}, "parts_of_the_energy_eV": {"straining_the_slab": 0.18, "joining_the_two_in_those_shapes": -4.84}, "rVV10's_term_within_the_whole_eV": -0.04, "bader_charges_e": {"net_on_the_adsorbate's_atoms": -0.89, "at_its_closest_bonds_before_and_after": {"surface Al": [1.51, 1.99]}}, "work_function_clean_and_covered_eV": [4.87, 5.36], "moments_muB": {"free_adsorbate": 1.0, "clean_slab": 0.0, "slab_with_the_adsorbate": 0.0, "of_which_on_the_adsorbate_by_hirshfeld": 0.0}, "vibrations": {"about": "Harmonic and unscaled. The slab is fixed but for atoms bonded to the adsorbate (unless 6.5 or more times as heavy as their partner), so some modes are partly the slab's. The zero-point change is with all of it fixed. The adsorbed list has only modes with over 12% of their kinetic energy on the adsorbate. Modes against the surface are rough, and those under 100 cm⁻¹ aren't listed.", "adsorbed_per_cm": [751], "change_of_zero_point_energy_on_adsorption_eV": 0.05}, "other_relaxed_structures": [{"binding": "It is bonded to 2 Al of the surface.", "closest_bonds": ["adsorbate F to surface Al, 1.91 Å", "adsorbate F to surface Al, 1.91 Å"], "energy_from_the_same_zero_eV": -4.64}], "structure": {"about": "In Å, from the slab's nearest atom, with z along the outward normal.", "cell_ang": [[11.43, 0.0, 0.0], [-5.715, 8.082, 0.0], [0.0, 0.0, 23.0]], "adsorbate": ["F 0.00 -0.01 1.68"], "nearest_atoms_of_the_slab": ["Al 0.00 0.00 0.00", "Ni -1.47 -2.03 -0.47", "Ni 1.47 -2.03 -0.47", "Ni -1.47 2.02 -0.47", "Ni 1.47 2.03 -0.47", "Al -2.89 0.00 -0.26", "Al 2.89 0.00 -0.26", "Ni -1.41 0.00 -2.31", "Ni 1.41 0.00 -2.31", "Al 0.00 -4.03 -0.25"]}}, "as_the_other_functionals_relaxed_it": {"rev-vdW-DF2": {"lattice_longer_by_percent": 0.8, "bond_from_its_F_to_Al_ang": 1.7}, "vdW-DF2": {"lattice_longer_by_percent": 2.8, "bond_from_its_F_to_Al_ang": 1.7}, "RPBE": {"lattice_longer_by_percent": 2.1, "bond_from_its_F_to_Al_ang": 1.71}}, "orbital_levels_from_the_vacuum_eV": {"about": "An empty level within 1.2 eV of the vacuum is left out.", "r²SCAN+rVV10": {"free_adsorbate": {"highest_filled": -10.74, "lowest_empty": -8.07}}}, "runs_below": "They are those on the slab with its adsorbate, and any that ran out of memory. The references' had like inputs, and are left out with their warnings. The first steps were stopped after six on purpose, which the DFT code can call a failure.", "run_times": ["relaxations with a learned potential, and not DFT (65 atoms): 7 s on one shared H100.", "search for poses with the learned potential PET-MAD-S 1.6.0 and D3 (65 atoms): 395 s on 16 vCPUs (AMD EPYC).", "r²SCAN+rVV10 first steps from several poses in the DFT code, 3 runs (65 atoms): 187 to 467 s each on 8 vCPUs (AMD EPYC).", "r²SCAN+rVV10 relaxation, 2 runs (65 atoms): 84 to 133 s each on 8 vCPUs (AMD EPYC).", "r²SCAN+rVV10 forces at displaced structures, for vibrations, in the DFT code (65 atoms): 421 s on 8 vCPUs (AMD EPYC).", "r²SCAN+rVV10 single point, 2 runs (65 atoms): 278 to 1,249 s each on 8 vCPUs (AMD EPYC).", "rev-vdW-DF2 relaxation (65 atoms): 85 s on 8 vCPUs (AMD EPYC).", "rev-vdW-DF2 single point (65 atoms): 52 s on 8 vCPUs (AMD EPYC).", "vdW-DF2 relaxation (65 atoms): 130 s on 8 vCPUs (AMD EPYC).", "vdW-DF2 single point (65 atoms): 79 s on 8 vCPUs (AMD EPYC).", "RPBE relaxation (65 atoms): 39 s on 8 vCPUs (AMD EPYC).", "RPBE single point (65 atoms): 47 s on 8 vCPUs (AMD EPYC)."]}